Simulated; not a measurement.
{"formula": "Sc12MgCo5", "space_group": "Immm", "property": "magnetic ground state among collinear orders", "method": {"name": "r²SCAN", "program": "dft", "known_error": "On metals of V to Ni other than oxides and halides in our tests, it told rightly whether a magnet has a net moment or is an antiferromagnet in 82 of 96, made strong magnets' net moments 14% too large on average, and gave moments to 13 of 22 that have no magnetic order. Its competing phases and elements may have used any of our builds. Put on one zero, their energies agreed within 0.13 meV per atom in nine of ten, but about one magnetic run in fifty ended in another state."}, "notes": ["The moments are spins alone, and a site's is that within a sphere whose radius is about 0.4 of its atom's shortest bond.", "A label such as Sc1 counts that element's sites, in the structure's order.", "r²SCAN puts the magnetic metals Cr, Fe and Co too low in energy beside many of their compounds, so one that has been made can seem unstable, most of all where that element is among its competing phases.", "Plain r²SCAN's moments in the antiferromagnetic metals that we tested were about right where the measured ones are large, but 1 to 2 μB too high where those are about 2 μB or less. Plain r²SCAN also gives moments, small or large, to many metals that have no magnetic order."], "caution": "Some of these results are doubtful; see the notes after them.", "values": {"magnetic_order": "antiferromagnetic", "kind_of_order_is_decided_in_this_method": false, "net_moment_μB_per_formula_unit": 0.0, "site_moments_μB": {"Sc1": [0.07, -0.07], "Sc2": [0.16, -0.16], "Co1": [1.33, -1.33], "Co2": [0.7, -0.7], "Co3": [0.6, -0.6]}, "list_of_orders": [{"order": "the ground state's order (spins opposed in none of the Co2–Co2 pairs at 2.27 Å, all of the Co1–Co3 pairs at 4.51 Å and all of the Co1–Co2 pairs at 6.49 Å)", "energy_meV_per_magnetic_atom": -1.0}, {"order": "parallel spins on Co1 and Co2", "energy_meV_per_magnetic_atom": 0}, {"order": "spins opposed in none of the Co2–Co2 pairs at 2.27 Å and half of the Co1–Co2 pairs at 6.49 Å (0.7 to 1.3 μB on only 3/5 of the Co)", "energy_meV_per_magnetic_atom": 3.1}]}, "structure": {"cell": {"a": 8.739, "b": 8.708, "c": 9.345}, "sites": [["Sc", "8l", 0, 0.3035, 0.188], ["Sc", "8m", 0.1973, 0, 0.2822], ["Sc", "8n", 0.3168, 0.2198, 0], ["Mg", "2a", 0, 0, 0], ["Co", "2c", 0.5, 0.5, 0], ["Co", "4f", 0.1299, 0.5, 0], ["Co", "4j", 0.5, 0, 0.1162]], "relaxed_in": "r²SCAN", "starting_structure": "a calculated one from the Alexandria database"}, "ground_state": {"method": "r²SCAN", "program": "dft", "energy_above_hull_meV_per_atom": 48}, "notes_on_the_results": {"notes": ["By their coarse meshes of k-points, the list's energies can be several meV off.", "The magnetic order is undecided, since the lowest states are too close to rank with confidence. One of them has a net moment of 0.8 μB per formula unit, and the values are for another. Spins are parallel out to 3.76 Å, and opposed in all of the Co1–Co3 pairs at 4.49 Å and in none of the Co1–Co2 pairs at 5.50 Å. The spins form alternating (010) layers, 4.4 Å apart.", "This is the lowest state found from 23 collinear starts. The list's distances and energies, per Co, are from rougher runs with fewer k-points, on the structure relaxed from parallel spins. With the two compared states relaxed and with the full k-points, this state lies 2.2 meV per Co below the state whose large Co spins are parallel. The list leaves out further states, from +7.9 up."]}}